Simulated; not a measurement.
{"formula": "Sc2Zr2BiAs", "space_group": "I4mm", "property": "plasma frequency and Fermi velocity", "method": {"name": "r²SCAN", "program": "The DFT code and BoltzTraP2 26.3.1", "known_error": "In our tests on 28 metals, its plasma frequencies missed the measured ones by 13% in the median and were mostly too high, most of all in the magnets Fe and FeSn, at 1.7 and 2.6 times the measured."}, "notes": ["BoltzTraP2 interpolated the bands from 351 irreducible k-points. The sums over the Fermi surface are at 300 K, without spin–orbit coupling. The plasma frequency is Drude's, unscreened. All electrons are taken to have one mean free path λ, which isn't calculated. Correlations that make electrons heavier are left out."], "structure": {"cell": {"a": 4.095, "c": 15.79}, "sites": [["Sc", "2a", 0, 0, 0], ["Sc", "2a", 0, 0, 0.3551], ["Zr", "4b", 0, 0.5, 0.1636], ["Bi", "2a", 0, 0, 0.8126], ["As", "2a", 0, 0, 0.5315]], "relaxed_in": "r²SCAN", "starting_structure": "a calculated one from the Open Quantum Materials Database"}, "values": {"plasma_frequency_eV": 3.21, "rms_fermi_velocity_1e5_m_per_s": 2.91, "resistivity_times_mean_free_path_1e-16_ohm_m2": 15.7, "lowest_plasma_frequency_eV": 2.29, "highest_plasma_frequency_eV": 3.58, "resistivity_times_mean_free_path_along_best_axis_1e-16_ohm_m2": 12.4, "resistivity_times_mean_free_path_along_worst_axis_1e-16_ohm_m2": 33.5}, "ground_state": {"method": "r²SCAN", "program": "dft", "energy_above_hull_meV_per_atom": 87, "magnetic_order": "none"}, "notes_on_the_results": {"notes": ["The plasma frequency is 3.58 eV in the ab plane and 2.29 along c, with a root mean square of 3.21. On their own k-mesh, these sums have 1.03 states per eV and atom at the Fermi level.", "The resistivity times λ is 12.4 × 10⁻¹⁶ Ω m² in the ab plane and 33.5 along c, with a harmonic mean of 15.7."]}, "run_times": {"this_property": ["r²SCAN single point with band energies, 2 runs (6 atoms, 400 k-points): 15 s (bands at 60 k-points) and 21 s (bands at 161 k-points) on 4 vCPUs (AMD EPYC).", "r²SCAN single point with band energies, 3 runs (6 atoms, 400 k-points): from 13 s (bands at 351 k-points) to 15 s (bands at 320 k-points) on 16 vCPUs (AMD EPYC), summing to 42 s.", "BoltzTraP2, band interpolation and Boltzmann transport, 3 runs (6 atoms, 4 bands): from 3 s (60 irreducible k-points) to 3 s (351 irreducible k-points) on 4 vCPUs (Intel Xeon), summing to 9 s.", "Together these used 14 vCPU-minutes."]}}